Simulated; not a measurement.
{"formula": "Ca(AsF3)(AsF6)2", "space_group": "P2_12_12_1", "property": "refractive index and optical absorption", "method": {"name": "r²SCAN by independent particles, moved to HSE06's gap, without excitons, local fields, phonons or spin–orbit coupling", "program": "dft", "known_error": "In our tests on 54 crystals with direct gaps over 1.2 eV, it missed the refractive index measured below the gap by 3% on average, while Abbe numbers were about a quarter too high, and absorption near the edge was often only half the measured."}, "notes": ["The onsets rest on HSE06's gap, which is too narrow in such halides, and leave out excitons, which lower a real edge and so take back part of that error. In our tests on five, that gap lay from 1.5 eV under the measured edge of absorption to 0.3 above it.", "Coordinates of k are in the reciprocal axes of the conventional cell.", "The remaining notes are on the crystal's structure and ground state.", "The gap of a halide in r²SCAN is typically 25 to 35% too narrow, by our tests."], "caution": "The crystal's structure or ground state is in some doubt; see the notes after the results.", "structure": {"cell": {"a": 9.866, "b": 10.415, "c": 11.074}, "sites": [["Ca", "4a", 0.0014, 0.1338, 0.369], ["As", "4a", 0.0347, 0.2595, 0.0185], ["As", "4a", 0.2462, 0.5587, 0.8482], ["As", "4a", 0.2431, 0.0631, 0.6499], ["F", "4a", 0.0217, 0.708, 0.3377], ["F", "4a", 0.0175, 0.9172, 0.4469], ["F", "4a", 0.1394, 0.144, 0.5445], ["F", "4a", 0.1644, 0.4127, 0.8573], ["F", "4a", 0.1527, 0.6197, 0.9714], ["F", "4a", 0.1272, 0.6162, 0.751], ["F", "4a", 0.1241, 0.947, 0.6731], ["F", "4a", 0.1465, 0.0146, 0.2519], ["F", "4a", 0.1812, 0.1558, 0.7644], ["F", "4a", 0.1296, 0.8193, 0.1268], ["F", "4a", 0.1674, 0.2928, 0.3374], ["F", "4a", 0.1566, 0.5003, 0.2263], ["F", "4a", 0.1312, 0.4911, 0.4475], ["F", "4a", 0.1847, 0.0215, 0.0323], ["F", "4a", 0.1975, 0.2827, 0.0679]], "relaxed_in": "r²SCAN", "starting_structure": "a calculated one from the Materials Project"}, "values": {"refractive_index_at_long_wavelengths": 1.42, "electronic_permittivity": 2.02, "refractive_index_at_589_nm": 1.43, "refractive_index_at_589_nm_by_polarisation": {"along a": 1.43, "along b": 1.43, "along c": 1.42}, "birefringence_at_long_wavelengths": 0.01, "birefringence_at_589_nm": 0.01, "abbe_number": 74, "onset_of_direct_absorption_at_1_per_μm_eV": 7.28, "onset_above_band_gap_eV": 0.08, "onset_of_direct_absorption_at_10_per_μm_eV": 7.35, "direct_absorption_at_589_nm_per_μm": 0, "efficiency_of_an_ideal_solar_cell_0.5_μm_thick_by_direct_absorption_percent": 0.0}, "ground_state": {"method": "r²SCAN", "program": "dft", "energy_above_hull_meV_per_atom": 0, "magnetic_order": "none"}, "notes_on_the_results": {"notes": ["Every transition is moved up by 1.07 eV, which makes the least direct gap 7.20 eV, as in HSE06. That is also its band gap.", "The transition across r²SCAN's least direct gap, at a point near k = (0, 0.23, 0), is weak: its Kane energy 2|p|²/m is 0.01 eV, as a mean over polarisations (0.01 along a, 0.03 along b and 0.00 along c). That is summed over the 2 transitions within about 0.03 eV of the lowest. The first transition at that point whose mean Kane energy is 1 eV or more lies 1.27 eV higher.", "The polarisations' onsets lie close together: their spread, from where one reaches 1 per μm to where all do, is 0.02 eV.", "Up to 14 eV, the mean ε₂, smoothed by 0.1 eV, has peaks of 0.53 at 7.5 eV, 2.2 at 8.7 eV, 0.92 at 10.2 eV and 3.0 at 13.0 eV.", "The remaining notes are on the crystal's structure and ground state.", "The crystal's relaxation moved far from the starting structure."]}, "run_times": {"this_property": ["HSE06 single point with band energies (76 atoms, 4 k-points, bands at 6 k-points): 1.7 min on 32 vCPUs (Intel Xeon).", "r²SCAN single point with independent-particle optics (76 atoms, 3×3×3 k-mesh, 593 bands, k·p interpolation between the k-points): 1.7 min on 16 vCPUs (AMD EPYC).", "r²SCAN single point with independent-particle optics (76 atoms, 3×3×3 k-mesh, 1 k-point for the optics, 180 empty bands): 2.6 min on 16 vCPUs (Intel Xeon).", "Together these used 2.1 vCPU-hours."]}}